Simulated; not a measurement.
{"formula": "Cs3Tm2BiSe6", "space_group": "C2/m", "property": "relaxed structure and formation energy", "method": {"name": "r²SCAN+rVV10", "program": "Our DFT code, and our DFT code for spin–orbit coupling"}, "notes": ["A learned potential took the relaxation's first steps, and DFT finished it. No distortion of lower symmetry was looked for, except any that an order of spins or orbitals brings, so the crystal may be unstable against one.", "The values with spin–orbit coupling rest on a further run, with no atom moved. All the others leave it out. In our tests on four compounds of Pb, formation energies lay 0.12 eV per atom below measured enthalpies on average without the coupling, and 0.03 below with it.", "The hull is built from a list of measured and predicted phases of these elements, in the same method. Most of those were relaxed by a learned potential and then loosely by DFT, which in a few left the potential's cell as it was.", "A label such as Cs1 counts that element's sites, in the structure's order.", "Our list of phases has no other structure of this formula, so none was compared.", "Tm is calculated as trivalent, with its 4f electrons held in the core, so their moment and levels are left out. Its PAW file is pslibrary's, regenerated with an added f projector that was set by agreement with VASP.", "Without spin–orbit coupling, the gap in r²SCAN+rVV10 of a compound of Pb, Bi or Po can be far wider than the real one, as it is in PbTe and Bi₂Te₃.", "With spin–orbit coupling a gap in r²SCAN+rVV10 is usually too narrow, so it needn't be nearer the real one than the gap without."], "structure": {"cell": {"a": 7.293, "b": 12.628, "c": 8.635, "beta": 106.33}, "sites": [["Cs", "2a", 0, 0, 0], ["Cs", "4g", 0, 0.337, 0], ["Tm", "4h", 0, 0.167, 0.5], ["Bi", "2d", 0, 0.5, 0.5], ["Se", "4i", 0.2172, 0, 0.6858], ["Se", "8j", 0.2348, 0.3277, 0.6874]], "relaxed_in": "r²SCAN+rVV10", "before_relaxation": {"source": "a calculated one from the Alexandria database", "space_group": "C2/m", "cell": {"a": 7.417, "b": 12.843, "c": 8.709, "beta": 106.48}, "sites": [["Cs", "2a", 0, 0, 0], ["Cs", "4g", 0, 0.3363, 0], ["Tm", "4h", 0, 0.1669, 0.5], ["Bi", "2d", 0, 0.5, 0.5], ["Se", "4i", 0.2171, 0, 0.6848], ["Se", "8j", 0.2342, 0.3278, 0.6859]]}}, "values": {"formation_energy_eV_per_atom": -1.657, "energy_above_hull_meV_per_atom": 0, "band_gap_eV": 2.56, "gap_is_direct": false, "least_direct_gap_eV": 2.96, "density_g_per_cm3": 6.18, "volume_Å3_per_atom": 31.8, "magnetic_order_without_4f_moments": "none", "formation_energy_with_spin_orbit_eV_per_atom": -1.63, "band_gap_with_spin_orbit_eV": 2.25, "least_direct_gap_with_spin_orbit_eV": 2.27, "dimensions_of_bonding": 3, "is_polar": false, "nearest_neighbours_Å": {"Tm–Se": 2.85, "Bi–Se": 2.95, "Cs–Se": 3.51}, "neighbours": {"Cs1": "6 Se (2 at 3.51 and 4 at 3.58 Å)", "Cs2": "6 Se (2 at 3.52, 2 at 3.56 and 2 at 3.58 Å)", "Tm": "6 Se at 2.85 Å [TmSe₆ octahedron, angles 84 to 93°]", "Bi": "6 Se at 2.95 Å [BiSe₆ octahedron, angles 85 to 95°]", "Se1": "2 Tm at 2.85 Å, 1 Bi at 2.95 Å and 3 Cs (1 at 3.51 and 2 at 3.56 Å)", "Se2": "2 Tm at 2.85 Å, 1 Bi at 2.95 Å and 3 Cs (1 at 3.52 and 2 at 3.58 Å)"}, "lowest_mixture_of_other_formulas": [{"formula": "CsTmSe2", "space_group": "R-3m", "share_of_atoms": 0.667, "formation_energy_eV_per_atom": -2.023, "structure_is_by_analogy": true}, {"formula": "CsBiSe2", "space_group": "R-3m", "share_of_atoms": 0.333, "formation_energy_eV_per_atom": -0.924, "structure_is_by_analogy": true}], "energy_above_that_mixture_meV_per_atom": -1}, "notes_on_the_results": {"notes": ["Through its 6 Se, Tm shares edges with 3 Tm and 3 Bi. Through its 6 Se, Bi shares edges with 6 Tm. That count leaves out Cs.", "The formation energy is relative to bcc Cs, hcp Tm (with weak ferromagnetic 5d moments in r²SCAN+rVV10; another order or stacking of that metal may lie slightly lower), rhombohedral Bi and trigonal Se.", "Formation energies here have false steps from one lanthanide to the next. The energy above the hull mostly cancels these steps. These calculations overstate the lanthanides' contraction. In our r²SCAN tests against measured cells, insulators' volumes were typically 2% too large with Pr or Nd and 1 to 2% too small with Dy to Tm, against 0.5% too large with Y, La or Lu. Tm's empty 4f level may really lie below the conduction band, and narrow the gap.", "No moments survive from a start with parallel spins.", "The band gap is indirect, from a point near k = (0.17, 0.28, −0.27) to the zone-boundary point k = (0, 1, 0). The least direct gap lies at the zone-boundary point k = (0.5, 0.5, −0.5). Here k is in the reciprocal axes of the conventional cell.", "The earlier builds can't add it with PAW files that hold 4f electrons in the core. The two runs' gaps are 2.24 eV with the coupling and 2.55 eV without it, and the gap that is given adds that change to the ground state's own."], "on_the_method": {"known_error": "On compounds with a large volume per atom in our tests, it missed measured formation enthalpies by 0.06 eV per atom and volumes by 1.7% on average. Its competing phases and elements may have used any of our builds. Put on one zero, their energies agreed within 0.13 meV per atom in nine of ten, but about one magnetic run in fifty ended in another state."}}, "run_times": {"relaxation_and_ground_state": ["The learned potential PET-OMat, first guess at the structure, which DFT may not use (12 atoms): 6 s on 4 vCPUs (Intel Xeon).", "Our DFT code, r²SCAN+rVV10 single point (12 atoms, 3×3×3 k-mesh, spin-polarised): 14 s on 4 vCPUs (Intel Xeon).", "Our DFT code, r²SCAN+rVV10 single point (12 atoms, 100 k-points): 6 s on 16 vCPUs (AMD EPYC).", "Our DFT code, r²SCAN+rVV10 relaxation (12 atoms, 3×3×3 k-mesh, 5 steps): 13 s on 16 vCPUs (Intel Xeon).", "Our DFT code, r²SCAN+rVV10 single point with band energies, 2 runs (12 atoms, 24 k-points): 15 s (bands at 78 k-points) and 24 s (bands at 81 k-points) on 16 vCPUs (Intel Xeon).", "Our DFT code, r²SCAN+rVV10 single point with band energies (12 atoms, 24 k-points, bands at 17 k-points): 21 s on 4 vCPUs (Intel Xeon).", "Our DFT code, r²SCAN+rVV10 single point with band energies (12 atoms, 18 k-points, bands at 12 k-points): 15 s on 4 vCPUs (Intel Xeon).", "Our DFT code, r²SCAN+rVV10+SOC single point with band energies (12 atoms, 18 k-points, bands at 12 k-points, with a search for the band edges over many further k-points): 2.7 min on 4 vCPUs (Intel Xeon).", "Together these used 30 vCPU-minutes."]}}